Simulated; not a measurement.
{"formula": "MgCd2WO6", "space_group": "P2_1/c", "property": "spin–orbit splittings at the band edges", "method": {"name": "r²SCAN with spin–orbit coupling", "program": "dft", "known_error": "In our tests on 11 semiconductors with no atom heavier than tellurium, r²SCAN's split-off energies were typically 5% under the measured ones (in Carrier and Wei, arXiv:cond-mat/0403409), while its gaps are usually too narrow, and its spin splittings have had only one test against measurement (Sakano et al., arXiv:1205.3005)."}, "notes": ["The bands, and so the gap, were made self-consistent with spin–orbit coupling, with no atom moved.", "The crystal has an inversion, which with time reversal keeps every level twofold, so no band's spins are split.", "Coordinates of k are in the reciprocal axes of the conventional cell.", "The remaining notes are on the crystal's structure and ground state.", "In a wide-gap oxide of Ti, V, Nb, Ta, Mo or W, the gap in r²SCAN is typically 0 to 15% below the measured edge of absorption, by our tests."], "values": {"r²SCAN_gap_without_the_coupling_eV": 3.03, "r²SCAN_gap_with_the_coupling_eV": 2.97, "valence_top_at": "Γ", "conduction_bottom_at": "zone-boundary point k = (0.5, 0, 0)", "valence_spin_splitting_meV": 0, "valence_spin_splitting_coefficient_α_eV_Å": 0, "conduction_spin_splitting_meV": 0, "conduction_spin_splitting_coefficient_α_eV_Å": 0}, "structure": {"cell": {"a": 5.359, "b": 5.498, "c": 9.399, "beta": 124.66}, "sites": [["Mg", "2a", 0, 0, 0], ["Cd", "4e", 0.2606, 0.0446, 0.7504], ["W", "2d", 0.5, 0, 0.5], ["O", "4e", 0.1608, 0.0379, 0.2607], ["O", "4e", 0.2572, 0.6905, 0.0488], ["O", "4e", 0.372, 0.2101, 0.0565]], "relaxed_in": "r²SCAN", "starting_structure": "a calculated one from the Alexandria database"}, "ground_state": {"method": "r²SCAN", "program": "dft", "energy_above_hull_meV_per_atom": 13, "magnetic_order": "none"}, "notes_on_the_results": {"notes": ["Without the coupling, neither edge is a threefold level that lies clear of the other bands, so no split-off energy is given."]}, "run_times": {"this_property": ["r²SCAN+SOC single point with band energies (20 atoms, 36 k-points, with a search for the band edges over many further k-points): 7 s on 16 vCPUs (AMD EPYC)."]}}